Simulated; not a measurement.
{"material": "amorphous SiO₂/largely crystalline HfO₂ with an oxide layer of 75% Pa and 25% Ga", "family": "dipole layers between amorphous silica and largely crystalline hafnia", "design": {"dopant": "Pa", "codopant": "Ga", "share": 25}, "added_cations_1e14_per_cm2": {"Ga": 1.81, "Pa": 5.44}, "method": "Learned potentials made this structure. NEP89 quenched the two films, and PET-MAD relaxed them, and then, with every mass set to 25 u, melted the middle of the stack at 5000 K, held it at 3200 K for 4.5 ps, cooled it to 1400 K in 9 ps and then to 100 K, and relaxed it. r²SCAN at 500 eV (PAW, Γ point, dipole correction) then relaxed it for up to 12 steps, towards 0.12 eV/Å. Atoms tagged 0 stayed where the potentials put them, and those tagged 2 moved as one body. The undoped stacks' and crystalline oxides' values were calculated beforehand in the DFT code, with the same PAW files. A threshold shift is the vacuum step of a blank, which is the same stack with a layer of HfO₂, less this stack's.", "check_against_measurements": "This method missed its check: for six elements, differences between mean shifts were 0.32 V off, where 0.25 was allowed and predicting no change gives 0.44. That supports a large change's direction, and not its size. The other quantities are unchecked. No measured shift was compared for Ga. No measured shift was compared for Pa.", "limits": "There is no silicon channel, gate metal or fixed charge, and the layer was put at the interface by hand. The potentials have no explicit long-range electrostatics. PET-MAD's energies favour large dipoles more than r²SCAN's do, so it probably exaggerates differences between layers. The slab's free faces can set its gap. The melt's height is fixed by an assumed volume for each oxide, which the added thickness mostly repeats.", "note": "This is one small glass. Its step scatters from glass to glass by 0.6 to 1.2 V, depending on the layer, so only the mean of many is a prediction. A state's shares are as the DFT code divides it among the atoms, and another division would give other shares.", "zero_of_the_shifts": "The blank only adds HfO₂ to HfO₂, which should shift nothing, yet its vacuum step lies 0.26 ± 0.05 V from that of the stack with no layer, for an unknown cause. So the zero of these shifts is unsure by about that much, and those from the blank were mostly more negative than the measured ones. This layer's mean shift is negative from the blank and positive from the stack with no layer, so the calculation doesn't show which way it moves a threshold.", "threshold_shift_of_all_cells_V": {"mean": -0.136, "standard_error": 0.065, "cells": 128, "mean_from_the_stack_with_no_layer": 0.129}, "r2SCAN": {"vacuum_step_hafnia_less_silica_eV": -0.718, "slab_gap_eV": 2.85, "highest_filled_state_shares": {"O": 0.95, "Si": 0.0, "Hf": 0.05, "Ga": 0.0, "Pa": 0.0}, "lowest_empty_state_shares": {"O": 0.11, "Si": 0.0, "Hf": 0.0, "Ga": 0.0, "Pa": 0.88}, "threshold_shift_V": -0.841, "largest_force_left_eV_per_angstrom": 0.03, "dopants": {"Ga": {"effective_coordination_number": 3.57, "oxygen_bond_angstrom": 1.821, "share_of_its_oxygens_on_Si": 0.57, "share_of_its_oxygens_on_Hf": 0.14}, "Pa": {"effective_coordination_number": 5.69, "oxygen_bond_angstrom": 2.203, "share_of_its_oxygens_on_Si": 0.21, "share_of_its_oxygens_on_Hf": 0.61}}, "Si_O_Si_bridges": 41, "oxygens_on_one_Si": 14, "O_O_bonds": 0}, "structure_from_the_learned_potentials": {"cell_angstrom": [10.5, 10.5, 30.0], "elements": "O O Si O O O O Si Si O O Si O O O Si O O Si Si Si O O Si O O O Si O O Si Si O O O O O Si Si O O O Si Si O O Si O O Si O O O O O O O O O Si O Si Si O O O O Si Si O O Si O Hf O Hf O Hf Hf O O Hf Hf O O O O Hf O O O O O O O Hf O Hf O Hf O Hf O O Hf O O Hf O O O Hf O Hf O O O O O Hf O O O Hf O O O O Hf Hf O Hf Hf Hf O O O Hf O O O O O Hf O O O O Ga Ga O O O O O O Pa O O Pa O O Pa O Pa O O Pa Pa O", "tags": "01110100010100111001001000001100110001001010111011101010000110101111011111221112112122221122211211111212211122222222111112111212122112122221122211111111111111111111111111", "positions_angstrom": [[2.293, 9.936, 7.446], [7.219, 0.635, 10.643], [3.786, 7.025, 11.412], [2.873, 5.787, 10.792], [10.026, 10.475, 7.651], [6.566, 5.595, 13.978], [7.614, 9.796, 6.342], [3.198, 8.731, 6.851], [0.568, 2.601, 8.919], [2.384, 0.639, 11.555], [9.346, 1.275, 5.554], [2.885, 9.929, 10.587], [1.461, 1.271, 8.927], [9.196, 4.045, 5.686], [3.46, 3.16, 11.071], [6.622, 6.511, 10.05], [1.371, 4.801, 13.258], [6.15, 9.936, 8.498], [1.002, 10.329, 8.345], [5.294, 0.537, 13.971], [3.392, 6.002, 7.728], [3.493, 7.612, 8.004], [3.791, 6.675, 13.005], [0.441, 7.893, 6.051], [5.853, 1.203, 6.536], [0.282, 7.858, 7.693], [1.754, 5.787, 7.794], [6.083, 5.442, 6.993], [7.867, 7.566, 10.04], [4.371, 0.097, 10.123], [0.398, 6.431, 8.503], [9.341, 2.633, 6.475], [7.017, 5.402, 11.207], [2.519, 2.4, 13.449], [2.081, 8.043, 5.779], [0.166, 2.857, 7.377], [4.703, 9.292, 6.37], [2.92, 4.336, 10.041], [6.062, 10.117, 6.881], [10.09, 9.16, 5.47], [4.702, 1.332, 12.635], [6.029, 2.026, 8.997], [1.744, 2.177, 14.927], [9.2, 10.286, 6.246], [9.42, 9.699, 10.185], [1.401, 3.823, 9.602], [9.335, 8.065, 10.603], [9.614, 5.577, 7.907], [8.835, 4.62, 13.079], [3.269, 1.867, 12.116], [9.703, 1.961, 9.706], [6.267, 6.156, 8.436], [8.168, 2.29, 17.139], [4.55, 5.86, 6.526], [9.479, 7.983, 12.176], [10.116, 6.56, 5.539], [7.469, 5.895, 6.22], [5.995, 3.833, 6.997], [8.076, 2.392, 7.454], [5.875, 0.534, 9.645], [1.58, 9.501, 9.687], [9.087, 5.544, 6.331], [8.988, 0.737, 10.576], [3.85, 4.76, 8.697], [9.677, 9.814, 14.697], [6.669, 3.259, 12.668], [5.216, 7.093, 10.643], [7.271, 4.76, 12.719], [6.465, 2.39, 7.479], [0.13, 1.449, 17.332], [10.478, 6.992, 9.974], [6.143, 5.85, 15.574], [2.578, 7.089, 19.932], [8.214, 0.703, 20.393], [4.634, 0.625, 22.521], [8.126, 1.886, 24.099], [9.728, 8.486, 17.115], [0.326, 6.824, 16.623], [10.257, 4.613, 14.398], [6.372, 3.038, 24.528], [6.307, 4.448, 16.39], [9.695, 8.45, 19.243], [9.872, 4.472, 22.997], [9.833, 4.589, 20.825], [4.633, 5.874, 22.515], [9.879, 0.596, 24.474], [1.122, 0.63, 22.516], [4.628, 7.134, 24.097], [6.865, 0.393, 13.669], [4.521, 6.141, 15.472], [9.882, 8.287, 24.526], [8.129, 8.602, 22.713], [4.631, 8.601, 22.708], [6.395, 10.248, 20.848], [5.01, 2.558, 20.014], [4.627, 1.887, 24.1], [6.361, 5.253, 20.816], [4.502, 6.184, 20.363], [6.698, 7.101, 16.43], [0.98, 5.819, 20.33], [8.149, 4.693, 18.648], [1.124, 1.887, 24.098], [2.599, 1.953, 20.514], [1.123, 3.354, 22.707], [1.125, 7.138, 24.093], [7.198, 9.859, 16.296], [1.307, 4.151, 18.92], [3.994, 0.842, 16.884], [6.382, 0.596, 24.471], [4.626, 3.348, 22.705], [2.875, 5.845, 24.459], [9.879, 9.724, 23.0], [8.122, 5.88, 22.516], [2.874, 4.468, 22.994], [8.123, 3.353, 22.709], [1.117, 5.878, 22.513], [3.052, 0.273, 18.674], [2.936, 4.79, 20.894], [9.903, 7.16, 20.829], [3.206, 3.426, 19.312], [4.495, 9.611, 14.104], [2.876, 8.284, 24.525], [2.98, 9.813, 20.911], [4.561, 0.642, 20.285], [4.585, 4.958, 18.84], [6.377, 5.845, 24.472], [7.544, 2.412, 19.708], [6.376, 8.286, 24.53], [2.889, 8.7, 18.686], [6.382, 9.72, 23.002], [8.134, 0.629, 22.518], [1.216, 0.5, 20.352], [8.249, 5.869, 20.361], [6.375, 4.471, 22.999], [9.94, 6.72, 14.766], [9.874, 3.038, 24.526], [2.876, 0.595, 24.467], [8.128, 7.134, 24.101], [2.875, 3.036, 24.524], [2.002, 8.004, 17.008], [9.822, 9.917, 20.91], [1.128, 8.604, 22.703], [9.872, 5.846, 24.469], [2.879, 9.72, 23.0], [7.767, 7.546, 19.276], [3.192, 8.519, 11.314], [9.156, 1.213, 12.099], [10.129, 1.767, 19.906], [10.184, 8.289, 13.791], [7.48, 1.664, 12.584], [4.882, 7.944, 19.276], [0.084, 6.538, 18.604], [0.186, 2.558, 14.718], [4.112, 2.68, 17.615], [10.195, 4.748, 16.483], [8.429, 10.117, 18.688], [9.866, 3.245, 18.211], [4.243, 9.15, 16.881], [5.582, 0.344, 18.385], [6.415, 8.783, 17.845], [0.998, 9.374, 19.113], [2.294, 0.844, 15.663], [6.367, 3.359, 18.226], [1.532, 8.577, 14.008], [9.145, 0.212, 16.405], [1.98, 6.209, 15.332], [2.407, 3.517, 15.648], [3.177, 4.854, 14.225], [3.194, 8.206, 15.024], [5.088, 1.386, 15.32]]}, "structure_after_r2SCAN": {"cell_angstrom": [10.5, 10.5, 30.0], "elements": "O O Si O O O O Si Si O O Si O O O Si O O Si Si Si O O Si O O O Si O O Si Si O O O O O Si Si O O O Si Si O O Si O O Si O O O O O O O O O Si O Si Si O O O O Si Si O O Si O Hf O Hf O Hf Hf O O Hf Hf O O O O Hf O O O O O O O Hf O Hf O Hf O Hf O O Hf O O Hf O O O Hf O Hf O O O O O Hf O O O Hf O O O O Hf Hf O Hf Hf Hf O O O Hf O O O O O Hf O O O O Ga Ga O O O O O O Pa O O Pa O O Pa O Pa O O Pa Pa O", "tags": "01110100010100111001001000001100110001001010111011101010000110101111011111221112112122221122211211111212211122222222111112111212122112122221122211111111111111111111111111", "positions_angstrom": [[2.293, 9.936, 7.446], [7.242, 0.64, 10.6], [3.788, 7.046, 11.363], [2.858, 5.825, 10.741], [10.026, 10.475, 7.651], [6.597, 5.731, 13.793], [7.614, 9.796, 6.342], [3.198, 8.731, 6.851], [0.568, 2.601, 8.919], [2.378, 0.658, 11.519], [9.346, 1.275, 5.554], [2.881, 9.942, 10.555], [1.461, 1.271, 8.927], [9.196, 4.045, 5.686], [3.466, 3.196, 11.012], [6.638, 6.534, 10.016], [1.415, 4.811, 13.144], [6.15, 9.936, 8.498], [1.002, 10.329, 8.345], [5.331, 0.544, 13.757], [3.392, 6.002, 7.728], [3.493, 7.612, 8.004], [3.786, 6.698, 12.95], [0.441, 7.893, 6.051], [5.853, 1.203, 6.536], [0.282, 7.858, 7.693], [1.754, 5.787, 7.794], [6.083, 5.442, 6.993], [7.862, 7.608, 9.986], [4.352, 0.1, 10.063], [0.398, 6.431, 8.503], [9.341, 2.633, 6.475], [7.076, 5.39, 11.102], [2.588, 2.449, 13.369], [2.081, 8.043, 5.779], [0.166, 2.857, 7.377], [4.703, 9.292, 6.37], [2.898, 4.364, 10.015], [6.062, 10.117, 6.881], [10.09, 9.16, 5.47], [4.747, 1.359, 12.433], [6.029, 2.026, 8.997], [1.748, 2.195, 14.809], [9.2, 10.286, 6.246], [9.438, 9.718, 10.141], [1.382, 3.838, 9.596], [9.328, 8.088, 10.559], [9.614, 5.577, 7.907], [8.856, 4.618, 13.009], [3.286, 1.893, 12.021], [9.695, 1.973, 9.666], [6.267, 6.156, 8.436], [8.34, 2.461, 16.927], [4.55, 5.86, 6.526], [9.445, 8.016, 12.13], [10.116, 6.56, 5.539], [7.469, 5.895, 6.22], [5.995, 3.833, 6.997], [8.076, 2.392, 7.454], [5.876, 0.536, 9.64], [1.569, 9.497, 9.678], [9.087, 5.544, 6.331], [8.994, 0.746, 10.539], [3.85, 4.76, 8.697], [9.741, 9.957, 14.49], [6.676, 3.306, 12.621], [5.231, 7.09, 10.63], [7.303, 4.8, 12.623], [6.465, 2.39, 7.479], [0.24, 1.614, 17.236], [10.475, 6.993, 9.968], [6.204, 6.006, 15.386], [2.723, 7.234, 19.676], [8.375, 0.877, 20.149], [4.782, 0.809, 22.247], [8.274, 2.07, 23.826], [9.908, 8.673, 16.879], [0.426, 6.937, 16.429], [10.301, 4.649, 14.292], [6.52, 3.222, 24.255], [6.45, 4.62, 16.193], [9.839, 8.618, 19.012], [10.02, 4.656, 22.724], [9.962, 4.743, 20.511], [4.781, 6.058, 22.242], [10.027, 0.78, 24.2], [1.271, 0.814, 22.243], [4.776, 7.318, 23.823], [6.894, 0.372, 13.471], [4.566, 6.236, 15.335], [10.03, 8.471, 24.253], [8.277, 8.786, 22.44], [4.779, 8.785, 22.435], [6.543, 10.434, 20.569], [5.19, 2.754, 19.744], [4.775, 2.071, 23.826], [6.5, 5.413, 20.533], [4.653, 6.348, 20.102], [6.729, 7.317, 16.168], [1.127, 5.987, 20.084], [8.211, 4.875, 18.394], [1.272, 2.071, 23.825], [2.789, 2.114, 20.258], [1.271, 3.538, 22.434], [1.273, 7.322, 23.82], [7.35, 10.068, 16.132], [1.439, 4.318, 18.686], [4.078, 0.978, 16.689], [6.531, 0.78, 24.198], [4.774, 3.532, 22.431], [3.024, 6.029, 24.186], [10.027, 9.908, 22.727], [8.27, 6.064, 22.243], [3.023, 4.652, 22.721], [8.272, 3.537, 22.436], [1.266, 6.062, 22.24], [3.105, 0.453, 18.438], [3.095, 4.958, 20.621], [10.044, 7.329, 20.593], [3.314, 3.605, 19.047], [4.529, 9.631, 13.877], [3.024, 8.468, 24.252], [3.146, 9.968, 20.636], [4.7, 0.833, 20.043], [4.733, 5.115, 18.569], [6.525, 6.029, 24.199], [7.792, 2.602, 19.433], [6.524, 8.47, 24.257], [3.037, 8.851, 18.471], [6.53, 9.904, 22.729], [8.282, 0.813, 22.245], [1.376, 0.665, 20.076], [8.387, 6.05, 20.096], [6.523, 4.655, 22.726], [9.993, 6.76, 14.609], [10.022, 3.222, 24.253], [3.024, 0.779, 24.194], [8.276, 7.318, 23.827], [3.023, 3.22, 24.251], [2.159, 8.038, 16.832], [9.962, 10.069, 20.636], [1.276, 8.788, 22.429], [10.021, 6.03, 24.196], [3.027, 9.904, 22.726], [7.902, 7.716, 19.005], [3.202, 8.536, 11.273], [9.192, 1.264, 12.043], [10.287, 1.935, 19.768], [10.228, 8.378, 13.691], [7.513, 1.726, 12.499], [5.034, 8.12, 19.037], [0.152, 6.665, 18.388], [0.181, 2.532, 14.581], [4.248, 2.84, 17.369], [10.288, 4.849, 16.339], [8.544, 10.266, 18.435], [9.949, 3.418, 18.114], [4.346, 9.301, 16.672], [5.657, 0.528, 18.145], [6.574, 8.977, 17.649], [1.154, 9.492, 18.897], [2.333, 0.879, 15.529], [6.46, 3.549, 18.049], [1.585, 8.57, 13.99], [9.313, 0.418, 16.199], [2.059, 6.191, 15.211], [2.364, 3.547, 15.538], [3.189, 4.864, 14.14], [3.323, 8.238, 14.912], [5.109, 1.448, 15.063]]}, "run_times": ["melt and quench of 2 cells with the learned potential PET-MAD, 64 runs (170 atoms): 2,707 to 6,638 s each on 4 vCPUs (AMD EPYC, Intel Xeon).", "r²SCAN relaxation, 128 runs (170 atoms): 291 to 1,567 s each on 16 vCPUs (AMD EPYC, Intel Xeon).", "HSE06 single point, 4 runs (170 atoms): 476 to 1,054 s each on 16 vCPUs (AMD EPYC, Intel Xeon)."]}